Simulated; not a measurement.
{"formula": "Na3In3SnO8", "space_group": "R-3m", "property": "relaxed structure and formation energy", "method": {"name": "r²SCAN", "program": "dft", "known_error": "On oxides and halides in our tests, it missed measured formation enthalpies by 0.07 eV per atom and volumes by 1% on average. Its competing phases and elements may have used any of our builds. Put on one zero, their energies agreed within 0.13 meV per atom in nine of ten, but about one magnetic run in fifty ended in another state."}, "notes": ["A learned potential took the relaxation's first steps, and DFT finished it. No distortion of lower symmetry was looked for, except any that an order of spins or orbitals brings, so the crystal may be unstable against one.", "The values with spin–orbit coupling rest on a further run, with no atom moved. All the others leave it out.", "The hull is built from a list of measured and predicted phases of these elements, in the same method. Most of those were relaxed by a learned potential and then loosely by DFT, which in a few left the potential's cell as it was.", "A label such as O1 counts that element's sites, in the structure's order.", "Our list of phases has no other structure of this formula, so none was compared.", "The gap in r²SCAN is typically 20 to 30% too narrow, by our tests."], "structure": {"cell": {"a": 6.445, "c": 16.504}, "sites": [["Na", "9d", 0.5, 0, 0.5], ["In", "9e", 0.5, 0, 0], ["Sn", "3a", 0, 0, 0], ["O", "6c", 0, 0, 0.2638], ["O", "18h", 0.1578, 0.8422, 0.0675]], "relaxed_in": "r²SCAN", "before_relaxation": {"source": "a calculated one from the Alexandria database", "space_group": "R-3m", "cell": {"a": 6.526, "c": 16.856}, "sites": [["Na", "9d", 0.5, 0, 0.5], ["In", "9e", 0.5, 0, 0], ["Sn", "3a", 0, 0, 0], ["O", "6c", 0, 0, 0.2639], ["O", "18h", 0.158, 0.842, 0.0674]]}}, "values": {"formation_energy_eV_per_atom": -1.867, "energy_above_hull_meV_per_atom": 21, "cohesive_energy_eV_per_atom": 4.29, "band_gap_eV": 2.85, "gap_is_direct": true, "least_direct_gap_eV": 2.85, "density_g_per_cm3": 5.54, "volume_Å3_per_atom": 13.19, "magnetic_order": "none", "formation_energy_with_spin_orbit_eV_per_atom": -1.864, "band_gap_with_spin_orbit_eV": 2.85, "least_direct_gap_with_spin_orbit_eV": 2.85, "dimensions_of_bonding": 3, "is_polar": false, "nearest_neighbours_Å": {"Sn–O": 2.08, "In–O": 2.19, "Na–O": 2.44}, "neighbours": {"Na": "6 O (4 at 2.44 and 2 at 2.46 Å) [NaO₆ octahedron, angles 77 to 103°]", "In": "6 O (2 at 2.19 and 4 at 2.21 Å) [InO₆ octahedron, angles 80 to 100°]", "Sn": "6 O at 2.08 Å [SnO₆ octahedron, angles 86 to 94°]", "O1": "3 In at 2.19 Å and 3 Na at 2.46 Å", "O2": "1 Sn at 2.08 Å, 2 In at 2.21 Å and 2 Na at 2.44 Å"}, "shortest_distances_of_other_pairs_Å": {"Na–Na": 3.22, "In–In": 3.22, "In–Sn": 3.22, "Na–In": 3.32, "Na–Sn": 3.32}, "lowest_mixture_of_other_formulas": [{"formula": "Na2SnO3", "space_group": "C2/m", "share_of_atoms": 0.4, "formation_energy_eV_per_atom": -1.925, "structure_is_from": "the Materials Project"}, {"formula": "In2O3", "space_group": "Ia-3", "share_of_atoms": 0.333, "formation_energy_eV_per_atom": -1.851, "structure_is_from": "the Materials Project"}, {"formula": "NaInO2", "space_group": "R-3m", "share_of_atoms": 0.267, "formation_energy_eV_per_atom": -1.88, "structure_is_from": "the Materials Project"}], "energy_above_that_mixture_meV_per_atom": 21}, "notes_on_the_results": {"notes": ["Through its 6 O, Na shares edges with 4 Na, 4 In and 2 Sn, and corners with 6 In. Through its 6 O, In shares edges with 4 Na, 4 In and 2 Sn, and corners with 6 Na. Through its 6 O, Sn shares edges with 6 Na and 6 In.", "The formation energy is relative to bcc Na, tetragonal In, grey Sn and O₂ molecules.", "No moments survive from a start with parallel spins.", "The band gap is direct, at Γ."]}, "run_times": {"relaxation_and_ground_state": ["The learned potential PET-MAD, first guess at the structure, which DFT may not use (15 atoms): 13 s on 4 vCPUs (AMD EPYC).", "r²SCAN single point, 3 runs (15 atoms): from 9 s (3×3×3 k-mesh) to 26 s (4×4×4 k-mesh, spin-polarised) on 4 vCPUs (Intel Xeon), summing to 57 s.", "r²SCAN relaxation (15 atoms, 4×4×4 k-mesh, 6 steps): 23 s on 4 vCPUs (Intel Xeon).", "r²SCAN single point with band energies, 2 runs (15 atoms, 4×4×4 k-mesh): 12 s (bands at 3 k-points) and 27 s (bands at 50 k-points) on 4 vCPUs (Intel Xeon).", "r²SCAN+SOC single point with band energies (15 atoms, 3×3×3 k-mesh, bands at 9 k-points): 5 s on 16 vCPUs (AMD EPYC).", "Together these used 10 vCPU-minutes."]}}